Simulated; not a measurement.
{"formula": "TiCrMn2", "space_group": "Fm-3m", "property": "optical response and colour of a metal", "method": {"name": "r²SCAN", "program": "dft", "known_error": "In our tests on 21 metals, its reflectance near 633 nm missed the measured one by 4 percentage points in the median, but by 19 to 28 in copper, TiN and AuAl₂, and in an earlier test by 38 in VN."}, "notes": ["The spectrum is that of independent particles, without local fields or spin–orbit coupling. The free electrons' damping isn't calculated, but taken as 0.1 eV. The transitions between bands are smeared by 0.1 eV, and their lifetimes, which would smooth peaks and dips, are left out.", "A reflectance is a flat surface's at normal incidence, and the colour is that of its mirror reflection in daylight. They and ε are means over polarisations. The film is free-standing and has that mean ε, and the sunlight is AM1.5G. The sphere is far smaller than the wavelength, and a value for a range is a mean over photon energy. The dip is the lowest clear local minimum from 390 to 750 nm, and its place is only rough.", "These are the figures of the magnetic order that is given, and can change much with that order. The plasma energy and colour can be far off if the moments are false.", "The lowest plasmon is taken as the first energy at which ε₁ rises through zero with an ε₂ under 2, or under 5 if that zero is sharp. The strongest peak of energy loss can lie far higher. Over 8 eV ε₁ often grazes zero, so the plasmon can be many eV wide, and another zero could have counted. Its energy hasn't been tested against measurement.", "The remaining notes are on the crystal's structure and ground state.", "r²SCAN puts the magnetic metals Cr, Fe and Co too low in energy beside many of their compounds, so one that has been made can seem unstable, most of all where that element is among its competing phases.", "r²SCAN can give a metal moments that are too large, or that the real one lacks, and can choose the wrong order."], "structure": {"cell": {"a": 6.065}, "sites": [["Ti", "4a", 0, 0, 0], ["Cr", "4b", 0.5, 0.5, 0.5], ["Mn", "8c", 0.25, 0.25, 0.25]], "relaxed_in": "r²SCAN", "starting_structure": "a calculated one from the Alexandria database"}, "values": {"unscreened_plasma_energy_of_free_electrons_eV": 5.19, "lowest_plasmon_eV": 8.83, "interband_onset_eV": null, "reflectance_percent": {"450 nm": 46, "550 nm": 50, "633 nm": 62, "650 nm": 61}, "permittivity_at_633_nm": {"ε1": -7.3, "ε2": 22}, "dip_in_reflectance": {"wavelength_nm": 420, "reflectance_percent": 37}, "interband_ε2": {"0.5 eV": 69, "0.75 eV": 27, "1 eV": 27, "1.25 eV": 20, "1.5 eV": 21, "2 eV": 19, "3 eV": 10, "5 eV": 9.5}, "plasmonic_quality_−ε1/ε2_at_633_nm": 0.34, "colour_CIELAB": {"L*": 78, "a*": 4, "b*": 7, "C*": 8}, "sunlight_absorbed_by_an_opaque_piece_percent": 41, "daylight_through_a_10_nm_film_percent": 28, "absorption_of_a_small_sphere_in_water_um2_per_um3": {"400 to 700 nm": 17, "700 to 1350 nm": 5.9}, "mean_interband_ε2_from_800_to_2500_nm": 28}, "ground_state": {"method": "r²SCAN", "program": "dft", "energy_above_hull_meV_per_atom": 42, "magnetic_order": "ferrimagnetic"}, "notes_on_the_results": {"notes": ["The mean ε₁ first rises through zero at 1.50 eV, but with an ε₂ of 22 that is too damped to count as a plasmon. The lowest zero that is sharp, or has little loss, is the plasmon at 8.83 eV.", "Up to 8 eV, the mean ε₂ of the transitions between bands has local peaks of 26 at 1.8 eV, 18 at 4.1 eV and 4.1 at 7.4 eV. It is already over 1 at 0.3 eV, the lowest energy that is looked at, so no onset is given. A clear window, in which it stays under 1 just above the plasmon, is looked for only where the plasmon lies under 5 eV.", "Between 0.5 and 5 eV, a small sphere of it in water absorbs with its most prominent peak at 2.84 eV, where its cross-section for each volume is 27 μm² per μm³ and ε is 0.28 + 10i. By 5 eV that cross-section has risen further, to 52. The sphere's plasmon needs ε₁ near −3.5 and a small ε₂."]}, "run_times": {"this_property": ["r²SCAN single point with independent-particle optics (4 atoms, 16×16×16 k-mesh, 69 bands, k·p interpolation between the k-points, spin-polarised): 72 s on 4 vCPUs (AMD EPYC)."]}}